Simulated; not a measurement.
{"formula": "Mn2PdZn9", "space_group": "C2/m", "property": "relaxed structure and formation energy", "method": {"name": "r²SCAN", "program": "dft", "known_error": "On magnetic metals in our tests, it missed measured formation enthalpies by 0.08 eV per atom and volumes by 2% on average. Its competing phases and elements may have used any of our builds. Put on one zero, their energies agreed within 0.13 meV per atom in nine of ten, but about one magnetic run in fifty ended in another state."}, "notes": ["A learned potential took the relaxation's first steps, and DFT finished it. No distortion of lower symmetry was looked for, except any that an order of spins or orbitals brings, so the crystal may be unstable against one.", "The hull is built from a list of measured and predicted phases of these elements, in the same method. Most of those were relaxed by a learned potential and then loosely by DFT, which in a few left the potential's cell as it was.", "In our tests the cohesive energies of 22 transition metals missed by 0.4 eV per atom on average, and a compound carries its elements' errors in proportion.", "The states at the Fermi level are averaged over about 0.1 eV.", "A label such as Zn1 counts that element's sites, in the structure's order.", "The formation energy is relative to antiferromagnetic δ-Mn (lower in r²SCAN than its usual form), fcc Pd (ferromagnetic in r²SCAN, unlike the real metal; the moments lower that metal by about 10 meV per Pd atom) and hcp Zn.", "Our list of phases has no other structure of this formula, so none was compared.", "r²SCAN can give a metal moments that are too large, or that the real one lacks, and can choose the wrong order."], "values": {"formation_energy_eV_per_atom": -0.143, "energy_above_hull_meV_per_atom": 49, "cohesive_energy_eV_per_atom": 2.13, "band_gap_eV": 0.0, "states_at_fermi_level_per_eV_per_atom": 0.37, "unenhanced_sommerfeld_coefficient_mJ_per_K2_per_mol_of_atoms": 0.88, "density_g_per_cm3": 7.93, "volume_Å3_per_atom": 14.05, "magnetic_order": "antiferromagnetic", "kind_of_order_is_decided_in_this_method": true, "net_moment_μB_per_formula_unit": 0.0, "dimensions_of_bonding": 3, "is_polar": false, "nearest_neighbours_Å": {"Mn–Zn": 2.65, "Zn–Zn": 2.65, "Pd–Zn": 2.69}, "neighbours": {"Mn": "11 Zn at 2.65 to 2.84 Å and 1 Pd at 2.77 Å [cuboctahedron]", "Pd": "10 Zn (8 at 2.69 and 2 at 2.72 Å) and 2 Mn at 2.77 Å [cuboctahedron]", "Zn1": "4 Mn at 2.65 Å and 8 Zn (4 at 2.68, 2 at 2.76 and 2 at 2.81 Å) [cuboctahedron]", "Zn2": "2 Mn at 2.68 and 2.72 Å and 10 Zn at 2.68 to 2.76 Å [cuboctahedron]", "Zn3": "9 Zn at 2.65 to 2.81 Å, 2 Mn at 2.71 Å and 1 Pd at 2.72 Å [cuboctahedron]", "Zn4": "7 Zn at 2.66 to 2.76 Å, 2 Pd at 2.69 Å and 3 Mn (2 at 2.71 and 1 at 2.84 Å) [cuboctahedron]", "Zn5": "8 Zn at 2.65 to 2.76 Å, 2 Pd at 2.69 Å and 2 Mn at 2.69 Å [cuboctahedron]"}, "shortest_distances_of_other_pairs_Å": {"Mn–Mn": 3.72, "Pd–Pd": 3.72}, "lowest_mixture_of_other_formulas": [{"formula": "MnZn3", "space_group": "Pm-3m", "share_of_atoms": 0.667, "formation_energy_eV_per_atom": -0.101, "structure_is_from": "the Materials Project"}, {"formula": "PdZn3", "space_group": "I4/mmm", "share_of_atoms": 0.333, "formation_energy_eV_per_atom": -0.376, "structure_is_from": "the Materials Project"}], "energy_above_that_mixture_meV_per_atom": 49}, "structure": {"cell": {"a": 11.594, "b": 3.719, "c": 8.683, "beta": 115.75}, "sites": [["Mn", "4i", 0.0798, 0, 0.7416], ["Pd", "2a", 0, 0, 0], ["Zn", "2d", 0, 0.5, 0.5], ["Zn", "4i", 0.1671, 0, 0.5023], ["Zn", "4i", 0.2465, 0, 0.2453], ["Zn", "4i", 0.3337, 0, 0.0059], ["Zn", "4i", 0.4157, 0, 0.7519]], "relaxed_in": "r²SCAN", "before_relaxation": {"source": "a calculated one from the Alexandria database", "space_group": "C2/m", "cell": {"a": 11.603, "b": 3.81, "c": 8.724, "beta": 116.39}, "sites": [["Mn", "4i", 0.0827, 0, 0.7423], ["Pd", "2a", 0, 0, 0], ["Zn", "2d", 0, 0.5, 0.5], ["Zn", "4i", 0.164, 0, 0.4999], ["Zn", "4i", 0.2478, 0, 0.2454], ["Zn", "4i", 0.3346, 0, 0.0047], ["Zn", "4i", 0.4194, 0, 0.7525]]}}, "run_times": {"relaxation_and_ground_state": ["The learned potential PET-OMat, first guess at the structure, which DFT may not use (12 atoms): 10 s on 4 vCPUs (Intel Xeon).", "r²SCAN single point (12 atoms, 60 k-points, spin-polarised): 14 s on 4 vCPUs (AMD EPYC).", "r²SCAN single point, 19 runs (spin-polarised): from 8 s (12 atoms, 240 k-points, light settings) to 37 s (12 atoms, 525 k-points) on 16 vCPUs, summing to 6.5 min.", "r²SCAN relaxation, 3 runs (12 atoms, spin-polarised, 6 steps): from 25 s (240 k-points) to 56 s (525 k-points) on 16 vCPUs (AMD EPYC), summing to 2.0 min.", "r²SCAN single point with band energies (12 atoms, 525 k-points, bands at 314 k-points, spin-polarised): 83 s on 16 vCPUs (Intel Xeon).", "Together these used 2.7 vCPU-hours."]}}